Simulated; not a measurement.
{"formula": "MnFe5(PO4)6", "space_group": "P1", "property": "electric field gradients and quadrupole couplings", "method": {"name": "r²SCAN+U (U = 1.7 eV on Mn and 2.5 eV on Fe)", "program": "dft", "known_error": "In our tests on 74 crystals, none a known magnet or with a U, 83 quadrupole couplings lay typically 10% from the measured ones, but small ones can be far off, and in four salts with nearly degenerate d orbitals Fe's Mössbauer splittings were mostly 1.6 to 3 times too large."}, "notes": ["The gradients are for atoms at rest. Vzz is the tensor's principal value of largest size. A coupling is the size of eQVzz/h, for the isotope's tabulated quadrupole moment Q (Stone, IAEA, INDC(NDS)-0833, 2021). A site's number counts its element's sites in the structure's order.", "The gradients are those of the magnetic state, whose order, uneven filling of the orbitals or slight distortion can give a site a gradient or an asymmetry that the structure's symmetry forbids. Where it makes a site's atoms differ, the largest is given. An NQR line leaves out the hyperfine field of that order, which would split it.", "The remaining notes are on the crystal's structure and ground state.", "In our tests on oxides, the gap in r²SCAN with a U missed measured ones by 0.5 eV on average, and was about as often too wide as too narrow.", "r²SCAN+U can choose the wrong magnetic order, or give one to a crystal that really has none.", "With a U, an order of the d orbitals can distort a crystal far more than it really does."], "caution": "Some of these results are doubtful; see the notes after them.", "values": {"sites": {"Mn": {"Vzz_1e21_V_per_m2": -8.91, "asymmetry": 0.27, "Vzz_axis": "towards a neighbouring O", "isotope": "55Mn", "quadrupole_coupling_size_MHz": 71.1, "highest_NQR_line_MHz": 21.0}, "Fe1": {"Vzz_1e21_V_per_m2": 2.49, "asymmetry": 0.6}, "Fe2": {"Vzz_1e21_V_per_m2": 3.06, "asymmetry": 0.91}, "Fe3": {"Vzz_1e21_V_per_m2": 2.91, "asymmetry": 0.59}, "Fe4": {"Vzz_1e21_V_per_m2": 2.87, "asymmetry": 0.41}, "Fe5": {"Vzz_1e21_V_per_m2": -3.72, "asymmetry": 0.6}, "P1": {"Vzz_1e21_V_per_m2": 1.95, "asymmetry": 0.45}, "P2": {"Vzz_1e21_V_per_m2": 2.0, "asymmetry": 0.43}, "P3": {"Vzz_1e21_V_per_m2": 1.9, "asymmetry": 0.25}, "P4": {"Vzz_1e21_V_per_m2": 2.13, "asymmetry": 0.46}, "P5": {"Vzz_1e21_V_per_m2": -2.7, "asymmetry": 0.94}, "P6": {"Vzz_1e21_V_per_m2": 2.17, "asymmetry": 0.49}, "O1": {"Vzz_1e21_V_per_m2": 11.7, "asymmetry": 0.18, "isotope": "17O", "quadrupole_coupling_size_MHz": 7.24, "highest_NQR_line_MHz": 2.16}, "O2": {"Vzz_1e21_V_per_m2": 10.3, "asymmetry": 0.45, "isotope": "17O", "quadrupole_coupling_size_MHz": 6.37, "highest_NQR_line_MHz": 1.84}, "O3": {"Vzz_1e21_V_per_m2": 9.93, "asymmetry": 0.72, "isotope": "17O", "quadrupole_coupling_size_MHz": 6.15, "highest_NQR_line_MHz": 1.7}, "O4": {"Vzz_1e21_V_per_m2": 10.3, "asymmetry": 0.12, "isotope": "17O", "quadrupole_coupling_size_MHz": 6.38, "highest_NQR_line_MHz": 1.91}, "O5": {"Vzz_1e21_V_per_m2": 11.4, "asymmetry": 0.18, "isotope": "17O", "quadrupole_coupling_size_MHz": 7.06, "highest_NQR_line_MHz": 2.1}, "O6": {"Vzz_1e21_V_per_m2": 10.1, "asymmetry": 0.76, "isotope": "17O", "quadrupole_coupling_size_MHz": 6.24, "highest_NQR_line_MHz": 1.72}, "O7": {"Vzz_1e21_V_per_m2": 9.91, "asymmetry": 0.74, "isotope": "17O", "quadrupole_coupling_size_MHz": 6.13, "highest_NQR_line_MHz": 1.69}, "O8": {"Vzz_1e21_V_per_m2": 10.4, "asymmetry": 0.09, "isotope": "17O", "quadrupole_coupling_size_MHz": 6.43, "highest_NQR_line_MHz": 1.93}, "O9": {"Vzz_1e21_V_per_m2": 10.3, "asymmetry": 0.08, "isotope": "17O", "quadrupole_coupling_size_MHz": 6.38, "highest_NQR_line_MHz": 1.91}, "O10": {"Vzz_1e21_V_per_m2": 10.1, "asymmetry": 0.71, "isotope": "17O", "quadrupole_coupling_size_MHz": 6.25, "highest_NQR_line_MHz": 1.73}, "O11": {"Vzz_1e21_V_per_m2": 10.0, "asymmetry": 0.73, "isotope": "17O", "quadrupole_coupling_size_MHz": 6.22, "highest_NQR_line_MHz": 1.72}, "O12": {"Vzz_1e21_V_per_m2": 10.3, "asymmetry": 0.09, "isotope": "17O", "quadrupole_coupling_size_MHz": 6.36, "highest_NQR_line_MHz": 1.9}, "O13": {"Vzz_1e21_V_per_m2": 10.5, "asymmetry": 0.09, "isotope": "17O", "quadrupole_coupling_size_MHz": 6.48, "highest_NQR_line_MHz": 1.94}, "O14": {"Vzz_1e21_V_per_m2": 9.73, "asymmetry": 0.76, "isotope": "17O", "quadrupole_coupling_size_MHz": 6.02, "highest_NQR_line_MHz": 1.66}, "O15": {"Vzz_1e21_V_per_m2": 10.2, "asymmetry": 0.7, "isotope": "17O", "quadrupole_coupling_size_MHz": 6.29, "highest_NQR_line_MHz": 1.75}, "O16": {"Vzz_1e21_V_per_m2": 10.1, "asymmetry": 0.14, "isotope": "17O", "quadrupole_coupling_size_MHz": 6.27, "highest_NQR_line_MHz": 1.87}, "O17": {"Vzz_1e21_V_per_m2": 10.2, "asymmetry": 0.14, "isotope": "17O", "quadrupole_coupling_size_MHz": 6.29, "highest_NQR_line_MHz": 1.88}, "O18": {"Vzz_1e21_V_per_m2": -9.9, "asymmetry": 0.96, "isotope": "17O", "quadrupole_coupling_size_MHz": 6.13, "highest_NQR_line_MHz": 1.63}, "O19": {"Vzz_1e21_V_per_m2": 9.84, "asymmetry": 0.76, "isotope": "17O", "quadrupole_coupling_size_MHz": 6.09, "highest_NQR_line_MHz": 1.68}, "O20": {"Vzz_1e21_V_per_m2": 9.5, "asymmetry": 0.14, "isotope": "17O", "quadrupole_coupling_size_MHz": 5.88, "highest_NQR_line_MHz": 1.76}, "O21": {"Vzz_1e21_V_per_m2": 10.5, "asymmetry": 0.11, "isotope": "17O", "quadrupole_coupling_size_MHz": 6.51, "highest_NQR_line_MHz": 1.95}, "O22": {"Vzz_1e21_V_per_m2": -10.1, "asymmetry": 0.94, "isotope": "17O", "quadrupole_coupling_size_MHz": 6.28, "highest_NQR_line_MHz": 1.68}, "O23": {"Vzz_1e21_V_per_m2": 10.3, "asymmetry": 0.69, "isotope": "17O", "quadrupole_coupling_size_MHz": 6.36, "highest_NQR_line_MHz": 1.77}, "O24": {"Vzz_1e21_V_per_m2": 10.2, "asymmetry": 0.11, "isotope": "17O", "quadrupole_coupling_size_MHz": 6.34, "highest_NQR_line_MHz": 1.9}}}, "structure": {"cell": {"a": 8.272, "b": 8.349, "c": 8.423, "alpha": 61.23, "beta": 61.96, "gamma": 61.99}, "sites": [["Mn", "1a", 0, 0, 0], ["Fe", "1a", 0.2145, 0.2061, 0.2064], ["Fe", "1a", 0.3604, 0.3541, 0.3542], ["Fe", "1a", 0.5099, 0.4986, 0.4995], ["Fe", "1a", 0.7128, 0.7086, 0.7062], ["Fe", "1a", 0.8638, 0.8519, 0.8483], ["P", "1a", 0.1115, 0.3987, 0.8069], ["P", "1a", 0.3126, 0.8991, 0.5994], ["P", "1a", 0.4048, 0.808, 0.1016], ["P", "1a", 0.612, 0.3062, 0.904], ["P", "1a", 0.8089, 0.1044, 0.4035], ["P", "1a", 0.9114, 0.6057, 0.3059], ["O", "1a", 0.0393, 0.2401, 0.8516], ["O", "1a", 0.108, 0.9084, 0.7473], ["O", "1a", 0.1144, 0.4507, 0.2901], ["O", "1a", 0.1872, 0.3568, 0.9593], ["O", "1a", 0.2477, 0.8529, 0.0277], ["O", "1a", 0.2635, 0.4157, 0.6045], ["O", "1a", 0.3001, 0.104, 0.4466], ["O", "1a", 0.3624, 0.9614, 0.1751], ["O", "1a", 0.3646, 0.7462, 0.5208], ["O", "1a", 0.4183, 0.6039, 0.257], ["O", "1a", 0.457, 0.2894, 0.1044], ["O", "1a", 0.4633, 0.8549, 0.6807], ["O", "1a", 0.5422, 0.3493, 0.7465], ["O", "1a", 0.6051, 0.2612, 0.4212], ["O", "1a", 0.6085, 0.7942, 0.9484], ["O", "1a", 0.686, 0.4606, 0.863], ["O", "1a", 0.7565, 0.5345, 0.3401], ["O", "1a", 0.7701, 0.1032, 0.9169], ["O", "1a", 0.7965, 0.9487, 0.6075], ["O", "1a", 0.843, 0.0312, 0.2564], ["O", "1a", 0.8664, 0.6722, 0.4642], ["O", "1a", 0.9267, 0.7656, 0.1033], ["O", "1a", 0.9547, 0.6008, 0.7941], ["O", "1a", 0.9658, 0.1791, 0.3588]], "relaxed_in": "r²SCAN+U (U = 1.7 eV on Mn and 2.5 eV on Fe)", "starting_structure": "a calculated one from the Alexandria database"}, "ground_state": {"method": "r²SCAN+U", "program": "dft", "energy_above_hull_meV_per_atom": 49, "magnetic_order": "ferrimagnetic"}, "notes_on_the_results": {"notes": ["By Löwdin's projections, Mn's d orbitals hold 4.94 electrons, and dxy + dx²−y² − (dxz + dyz)/2 − dz² is −0.49, with z along the axis of Vzz. These counts move charge from anions to cations, so they compare only between sites with like neighbours, and to about 0.03 electron. A positive imbalance makes Vzz more positive, but uneven p orbitals, which aren't counted, often outweigh it.", "Where the asymmetry is near 1, Vzz's sign and axis say little.", "The remaining notes are on the crystal's structure and ground state.", "The crystal's relaxation began in space group R3 with 36 atoms in the primitive cell, and didn't keep that symmetry.", "The electrons with a U may settle in several states, and this is the lowest that a search found in this cell."]}, "run_times": {"this_property": ["r²SCAN+U single point with electric field gradients (36 atoms, 5×5×5 k-mesh, spin-polarised): 4.0 min on 16 vCPUs (AMD EPYC).", "r²SCAN+U single point (36 atoms, 5×5×5 k-mesh, spin-polarised): 4.4 min on 16 vCPUs (AMD EPYC).", "Together these used 2.3 vCPU-hours."]}}